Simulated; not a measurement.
{"formula": "NaLaRhH5", "space_group": "P4/nmm", "property": "effective masses", "method": {"name": "r²SCAN without spin–orbit coupling or phonons, as the bare bands' conductivity masses, averaged over each edge's carriers at 300 K", "program": "The DFT code and BoltzTraP2 26.3.1", "known_error": "We have no test on the edges of a gap that may lie between d levels, whose masses depend strongly on the functional."}, "notes": ["A carrier's mass is the harmonic mean over directions.", "The distance to the next band is the least at one k-point, among the states within 0.1 eV of the edge.", "Spin–orbit coupling splits a degenerate valence top, and can make the holes' density-of-states mass lighter."], "caution": "Some of these results are doubtful; see the notes after them.", "structure": {"origin_choice": 2, "cell": {"a": 5.197, "c": 7.561}, "sites": [["Na", "2a", 0.75, 0.25, 0], ["La", "2b", 0.75, 0.25, 0.5], ["Rh", "2c", 0.25, 0.25, 0.2648], ["H", "2c", 0.25, 0.25, 0.0427], ["H", "8j", 0.0231, 0.0231, 0.2615]], "relaxed_in": "r²SCAN", "starting_structure": "a calculated one, made by putting other elements into a structure from the Materials Project or the Crystallography Open Database and relaxing it with the learned potential PET-OMat"}, "values": {"electron_mass_mₑ": 1.4, "electron_masses_by_direction_mₑ": {"in the ab plane": 0.92, "along c": 34}, "electron_density_of_states_mass_mₑ": 2.9, "effective_density_of_conduction_states_at_300_K_per_cm3": 1.3e+20, "conduction_bottom_at": "Γ", "distance_to_the_next_conduction_band_eV": 0.0, "hole_mass_mₑ": 1.1, "hole_masses_by_direction_mₑ": {"in the ab plane": 1.0, "along c": 1.2}, "hole_density_of_states_mass_mₑ": 1.7, "effective_density_of_valence_states_at_300_K_per_cm3": 5.6e+19, "valence_top_at": "A", "distance_to_the_next_valence_band_eV": 0.0}, "ground_state": {"method": "r²SCAN", "program": "dft", "energy_above_hull_meV_per_atom": 56, "magnetic_order": "none"}, "notes_on_the_results": {"notes": ["Two bands meet at the valence top, to within 5 meV.", "The gap of these bands, 0.37 eV, is well under HSE06's with spin–orbit coupling, 0.70, but HSE06 can overstate the gaps of such compounds, so either may be the nearer.", "The remaining notes are on the crystal's structure and ground state.", "In r²SCAN, a gap as narrow as this crystal's is often half the real one, or less."]}, "run_times": {"this_property": ["r²SCAN single point with band energies (16 atoms, 100 k-points, bands at 39 k-points): 12 s on 4 vCPUs (Intel Xeon).", "r²SCAN single point with band energies, 4 runs (16 atoms, 100 k-points): from 8 s (bands at 182 k-points) to 14 s (bands at 320 k-points) on 16 vCPUs (Intel Xeon), summing to 41 s.", "BoltzTraP2, band interpolation and Boltzmann transport (16 atoms, 4 bands, 436 irreducible k-points): 3 s on 4 vCPUs (Intel Xeon).", "Together these used 12 vCPU-minutes."]}}